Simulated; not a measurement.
{"formula": "NaBaP3O9", "space_group": "P2_12_12_1", "property": "relaxed structure and ground state", "method": {"name": "optB88-vdW", "program": "VASP 6.6.1", "in_general": "The crystal is relaxed with density functional theory in VASP, a plane-wave PAW code, using optB88-vdW, a nonlocal van der Waals functional, with spin. DFT starts from a learned potential's guess (PET-MAD or PET-OMat) where that lies near the starting structure, and from the starting structure too where the guess goes far. A few collinear magnetic orders are tried wherever a moment survives, and the relaxation keeps the starting symmetry unless such an order lowers it. All this is at 0 K, for perfectly ordered crystals, without zero-point energy, spin–orbit coupling or a Hubbard U. VASP gives the energies, forces and stresses, and our own optimiser moves the atoms and the cell, with the stress corrected for the finite cutoff."}, "structure": {"cell": {"a": 5.741, "b": 11.099, "c": 12.306}, "sites": [["Na", "4a", 0.1047, 0.0235, 0.3644], ["Ba", "4a", 0.0983, 0.3911, 0.4165], ["P", "4a", 0.0942, 0.3002, 0.6862], ["P", "4a", 0.1027, 0.6525, 0.6408], ["P", "4a", 0.1163, 0.914, 0.6279], ["O", "4a", 0.0097, 0.0606, 0.9306], ["O", "4a", 0.0256, 1.0045, 0.5478], ["O", "4a", 0.0896, 0.1804, 0.7615], ["O", "4a", 0.0858, 0.4051, 0.7777], ["O", "4a", 0.1013, 0.7806, 0.5753], ["O", "4a", 0.1207, 0.804, 0.8845], ["O", "4a", 0.153, 0.0638, 0.1808], ["O", "4a", 0.165, 0.3706, 0.1921], ["O", "4a", 0.1774, 0.6924, 0.1273]], "relaxed_in": "optB88-vdW", "starting_structure": "a measured one from the Crystallography Open Database", "before_relaxation": {"space_group": "P2_12_12_1", "cell": {"a": 5.785, "b": 11.055, "c": 12.278}, "sites": [["Na", "4a", 0.1016, 0.0236, 0.3643], ["Ba", "4a", 0.0985, 0.392, 0.4193], ["P", "4a", 0.0905, 0.2992, 0.6863], ["P", "4a", 0.1043, 0.6526, 0.6424], ["P", "4a", 0.1152, 0.9134, 0.629], ["O", "4a", 0.0069, 0.0623, 0.9303], ["O", "4a", 0.0216, 0.9992, 0.5478], ["O", "4a", 0.0799, 0.1804, 0.7622], ["O", "4a", 0.085, 0.4043, 0.7769], ["O", "4a", 0.1114, 0.7794, 0.5791], ["O", "4a", 0.1168, 0.8027, 0.8846], ["O", "4a", 0.1548, 0.0595, 0.1807], ["O", "4a", 0.1622, 0.3703, 0.1937], ["O", "4a", 0.18, 0.6929, 0.1306]]}}, "values": {"volume_Å3_per_atom": 14.0, "density_g_per_cm3": 3.37, "formation_energy_eV_per_atom": -2.571, "band_gap_eV": 5.5, "least_direct_gap_eV": 5.5, "magnetic_order": "none"}, "measured": ["Measured at an unlisted temperature: a = 5.785 Å, b = 11.055 Å and c = 12.278 Å (Martin and Mitschler, Acta Crystallographica B 28, 2348, 1972; COD 2107409). The relaxed volume is 0.1% smaller. In the measured cell, the relaxed fractional coordinates put every atom within 0.08 Å of its measured place."], "notes_on_the_results": {"notes": ["Relaxed NaBaP₃O₉: space group P2_12_12_1, 56 atoms in the primitive cell, 14.00 Å³ per atom, 3.37 g/cm³", "Neighbours: Na has 6 O at 2.31 to 2.54 Å [NaO₆ octahedron, angles 72 to 113°; 1 more O at 3.13 Å]. Ba has 8 O at 2.68 to 3.04 Å [1 more O at 3.36 Å]. P1, P2 and P3 have 4 O at 1.49 to 1.66 Å. O1, O2, O7 and O8 have 1 P at 1.49 to 1.50 Å, 1 Na at 2.31 to 2.54 Å and 1 Ba at 2.68 to 2.80 Å. O3, O4 and O5 have 2 P at 1.62 to 1.66 Å (124 to 127° apart). O6 and O9 have 1 P at 1.50 to 1.51 Å, 1 Na at 2.48 to 2.49 Å and 2 Ba at 2.73 to 3.04 Å. The shortest Na–Ba distance is 3.93 Å.", "Formation energy: −2.571 eV per atom, from bcc Na (space group Im-3m), bcc Ba (space group Im-3m), black P (space group Cmce; measured enthalpies usually start from red P or else from white P, which lies higher) and O₂ molecules.", "Magnetism: no moments survive from a start with parallel spins.", "Band gap (optB88-vdW): 5.50 eV, direct, at Γ. The valence bands are as high at the zone-boundary point k = (0.5, 0, 0.5), to within 0.01 eV. Here k is in the reciprocal axes of the conventional cell."]}, "run_times": {"this_calculation": ["The learned potential PET-MAD, first guess at the structure, which DFT may not use (56 atoms): 19 s on 4 vCPUs (AMD EPYC).", "VASP, optB88-vdW single point, 2 runs (56 atoms): 7.8 min (36 k-points) and 16 min (8 k-points, spin-polarised, light settings) on 32 vCPUs (AMD EPYC).", "The learned potential PET-OMat, finite-difference Hessian to precondition DFT's relaxation (56 atoms): 21 s on 4 vCPUs (AMD EPYC).", "VASP, optB88-vdW relaxation (56 atoms, 8 k-points, 3 steps): 13 min on 32 vCPUs (AMD EPYC).", "VASP, optB88-vdW single point with band energies (56 atoms, 12 k-points, bands at 76 k-points): 31 min on 32 vCPUs (AMD EPYC).", "Together these used 36 vCPU-hours."]}}